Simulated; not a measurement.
{"formula": "K2PdAs2Se6", "space_group": "P-3", "property": "orbital make-up of the electronic states", "method": {"name": "r²SCAN+rVV10, with Löwdin's projections of the states", "program": "our DFT code", "known_error": "In our tests on 61 crystals, our DFT code and VASP agreed within 0.05 eV on a centre and 1 point on a share nine times in ten, but another choice of orbitals often changes a share by 10 to 60% of itself, and typically moves a centre by 0.1 eV, or by 0.3 for an early metal's d and 0.7 for a metal's p."}, "notes": ["Our DFT code projects the states on free atoms' orbitals, made orthogonal by Löwdin's method, and our own script averages over energy, so counts and shares are approximate.", "A shell's centre is the mean energy of the middle 80% of its filled states, over all its element's atoms, and its marks are the means around their 10% and 90% points. Its count includes its share of the bonds, so a formally empty shell has one too.", "Energies are from the valence-band top, and states are counted down to −12 eV, or −17 for K 3p, As 4s, As 4p and Se 4p. A shell may have gaps between its marks, so its centre is a mean and needn't be a level. Weight in a distant band can pull a mark far out, and the centre too.", "The shares of the highest filled and the lowest empty state are means over any states that are degenerate with them. Those within 0.3 eV can differ, since a flatter band nearby can outweigh that state.", "The rest of the states lies in shells that aren't named, such as most elements' outer s, or in no orbital, as between the atoms. Most metals' empty p shells aren't projected on, so their neighbours' counts and shares take in part of that weight.", "These states are calculated without spin–orbit coupling, which would split Se 4p."], "caution": "The crystal's structure or ground state is in some doubt; see the notes after the results.", "structure": {"cell": {"a": 6.824, "c": 7.288}, "sites": [["K", "2d", "1/3", "2/3", 0.4109], ["Pd", "1a", 0, 0, 0], ["As", "2d", "1/3", "2/3", 0.9574], ["Se", "6g", 0.0988, 0.3269, 0.7857]], "relaxed_in": "r²SCAN+rVV10", "starting_structure": "a calculated one, made by putting other elements into a structure from the Materials Project or the Crystallography Open Database and relaxing it with the learned potential PET-OMat"}, "values": {"filled_shells": {"K 3p": {"electrons_per_atom": 6.0, "centre_eV": -13.85, "lower_mark_eV": -14.0, "upper_mark_eV": -13.7}, "Pd 4d": {"electrons_per_atom": 8.7, "centre_eV": -4.0, "lower_mark_eV": -5.1, "upper_mark_eV": -2.1}, "As 4s": {"electrons_per_atom": 1.8, "centre_eV": -10.6, "lower_mark_eV": -14.7, "upper_mark_eV": -3.8}, "As 4p": {"electrons_per_atom": 2.9, "centre_eV": null, "lower_mark_eV": null, "upper_mark_eV": -1.5}, "Se 4p": {"electrons_per_atom": 4.5, "centre_eV": -2.54, "lower_mark_eV": -5.5, "upper_mark_eV": -0.7}}, "shares_within_0.3_eV_of_the_valence_band_top_percent": {"Se 4p": 86, "As 4s": 5, "As 4p": 3, "Pd 4d": 3, "the rest": 2}, "shares_within_0.3_eV_of_the_conduction_band_bottom_percent": {"Se 4p": 65, "Pd 4d": 24, "As 4p": 1, "As 4s": 1, "the rest": 9}, "shares_of_the_highest_filled_state_percent": {"Se 4p": 86, "As 4s": 6, "Pd 4d": 4, "As 4p": 2, "the rest": 1}, "shares_of_the_lowest_empty_state_percent": {"Se 4p": 63, "Pd 4d": 25, "As 4s": 1, "the rest": 11}}, "ground_state": {"method": "r²SCAN+rVV10", "program": "our DFT code", "energy_above_hull_meV_per_atom": 23, "magnetic_order": "none"}, "notes_on_the_results": {"notes": ["Part of As 4p lies far down, among the s bands, which pull its lower mark down to −10.9 eV, and can pull its centre too, which comes out at −4.12 eV, so neither is given as a value.", "The highest energy at which K 3p holds most of the states is −13.67 eV, and the next band begins 0.15 eV above that.", "The remaining notes are on the crystal's structure and ground state.", "In r²SCAN+rVV10, a gap as narrow as this crystal's is often half the real one, or less."]}, "run_times": {"this_property": ["Our DFT code, r²SCAN+rVV10 single point with density of states (11 atoms, 100 k-points, 800-point k-mesh for the density of states): 41 s on 16 vCPUs (Intel Xeon)."]}}